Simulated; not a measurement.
{"formula": "Ba2Pd6InAl", "space_group": "C2/m", "property": "plasma frequency and Fermi velocity", "method": {"name": "r²SCAN", "program": "The DFT code and BoltzTraP2 26.3.1", "known_error": "In our tests on 28 metals, its plasma frequencies missed the measured ones by 13% in the median and were mostly too high, most of all in the magnets Fe and FeSn, at 1.7 and 2.6 times the measured."}, "notes": ["BoltzTraP2 interpolated the bands from 1963 irreducible k-points. The sums over the Fermi surface are at 300 K, without spin–orbit coupling. The plasma frequency is Drude's, unscreened. All electrons are taken to have one mean free path λ, which isn't calculated. Correlations that make electrons heavier are left out."], "values": {"plasma_frequency_eV": 3.23, "rms_fermi_velocity_1e5_m_per_s": 5.61, "resistivity_times_mean_free_path_1e-16_ohm_m2": 27.6, "lowest_plasma_frequency_eV": 2.95, "highest_plasma_frequency_eV": 3.42, "resistivity_times_mean_free_path_along_best_axis_1e-16_ohm_m2": 24.4, "resistivity_times_mean_free_path_along_worst_axis_1e-16_ohm_m2": 32.8}, "structure": {"cell": {"a": 12.383, "b": 5.701, "c": 8.566, "beta": 130.82}, "sites": [["Ba", "4i", 0.2492, 0, 0.7969], ["Pd", "4i", 0.2529, 0, 0.3957], ["Pd", "8j", 0.0237, 0.2507, 0.2854], ["In", "2a", 0, 0, 0], ["Al", "2d", 0, 0.5, 0.5]], "relaxed_in": "r²SCAN", "starting_structure": "a calculated one from the Alexandria database"}, "ground_state": {"method": "r²SCAN", "program": "dft", "energy_above_hull_meV_per_atom": 90, "magnetic_order": "none"}, "notes_on_the_results": {"notes": ["The plasma frequency is 3.42 eV at 8° from c, 3.29 along b and 2.95 at 8° from the normal to the bc plane, with a root mean square of 3.23. On their own k-mesh, these sums have 0.29 states per eV and atom at the Fermi level.", "The resistivity times λ is 24.4 × 10⁻¹⁶ Ω m² at 6° from c, 26.8 along b and 32.8 at 6° from the normal to the bc plane, with a harmonic mean of 27.6."]}, "run_times": {"this_property": ["r²SCAN single point with band energies, 8 runs (10 atoms, 200 k-points): from 7 s (bands at 95 k-points) to 32 s (bands at 320 k-points) on 16 vCPUs, summing to 2.9 min.", "BoltzTraP2, band interpolation and Boltzmann transport, 4 runs (10 atoms, 4 bands): from 3 s (95 irreducible k-points) to 19 s (1,963 irreducible k-points) on 4 vCPUs (AMD EPYC), summing to 31 s.", "Together these used 49 vCPU-minutes."]}}